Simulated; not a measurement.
{"formula": "CaTi3O(PO4)3", "space_group": "P2_1/m", "property": "Bader charges", "method": {"name": "r²SCAN+U (U = 1.4 eV on Ti), with Bader's analysis of the density", "program": "our DFT code", "known_error": "In our tests on over 100 crystals, our DFT code's and VASP's mean charges of an element differed by 0.01 e in the median, and by about 0.3 e at most, in perchlorates, where our DFT code's match a calculation with all the electrons."}, "notes": ["Sites are numbered by element in the order of the structure's list, and are given only where an element's atoms differ by 0.05 e or more.", "A Bader charge is not an oxidation state: in a salt it's usually smaller, and in an alloy it also counts how the atoms share the space.", "Our own script averages the atoms' charges, and gives any maximum of the density on a bond between two like atoms of a non-metal or metalloid to those atoms.", "The remaining notes are on the crystal's structure and ground state.", "r²SCAN+U can choose the wrong magnetic order, or give one to a crystal that really has none.", "A U can give moments to a compound with one d electron that really has none, as it does the metal SrVO₃, and VO₂, whose ions really pair."], "caution": "The crystal's structure or ground state is in some doubt; see the notes after the results.", "structure": {"cell": {"a": 7.537, "b": 6.477, "c": 10.317, "beta": 99.14}, "sites": [["Ca", "2e", 0.348, 0.25, 0.8082], ["Ti", "2a", 0, 0, 0], ["Ti", "2e", 0.3445, 0.25, 0.2066], ["Ti", "2e", 0.7888, 0.25, 0.4317], ["P", "2e", 0.2276, 0.25, 0.4985], ["P", "2e", 0.6746, 0.25, 0.1116], ["P", "2e", 0.7439, 0.25, 0.7612], ["O", "2e", 0.0349, 0.25, 0.4189], ["O", "2e", 0.1165, 0.25, 0.0932], ["O", "2e", 0.3604, 0.25, 0.4018], ["O", "2e", 0.4855, 0.25, 0.0326], ["O", "2e", 0.6323, 0.25, 0.2542], ["O", "2e", 0.7938, 0.25, 0.625], ["O", "2e", 0.9209, 0.25, 0.864], ["O", "4f", 0.2179, 0.5534, 0.9054], ["O", "4f", 0.2538, 0.0632, 0.5917], ["O", "4f", 0.3721, 0.5649, 0.2123]], "relaxed_in": "r²SCAN+U (U = 1.4 eV on Ti)", "starting_structure": "a calculated one from the Materials Project"}, "values": {"mean_charges_e": {"Ca": 1.69, "Ti": 2.13, "P": 3.89, "O": -1.52}, "charges_of_unlike_sites_e": {"O1": -1.48, "O2": -1.3, "O3": -1.52, "O4": -1.54, "O5": -1.52, "O6": -1.54, "O7": -1.54, "O8": -1.55, "O9": -1.54, "O10": -1.55}, "mean_basin_volumes_Å3": {"Ca": 12.6, "Ti": 8.7, "P": 2.8, "O": 15.5}}, "ground_state": {"method": "r²SCAN+U", "program": "our DFT code", "energy_above_hull_meV_per_atom": 12, "magnetic_order": "ferrimagnetic", "kind_of_order_is_decided_in_this_method": false}, "notes_on_the_results": {"notes": ["The remaining notes are on the crystal's structure and ground state.", "The magnetic order is undecided, since the lowest states are too close to rank with confidence.", "The gap depends on the order: in r²SCAN+U and on the same k-points, another state, with opposed spins and no net moment, has a gap that is 0.05 eV narrower."]}, "run_times": {"this_property": ["Our DFT code, r²SCAN+U single point with Bader charges (40 atoms, 80 k-points, spin-polarised): 1.9 min on 16 vCPUs (AMD EPYC)."]}}